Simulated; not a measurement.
{"formula": "BiHfSbO6", "space_group": "P-31c", "property": "band gap", "method": {"name": "HSE06, without phonons or spin–orbit coupling, but for the values that name the coupling", "program": "dft", "known_error": "In our tests on 56 compounds of Tl, Pb or Bi, HSE06 without spin–orbit coupling missed the measured gap by 0.5 eV on average, and was usually too wide."}, "notes": ["The change that spin–orbit coupling makes to the gap is from HSE06 made self-consistent with it.", "In our tests on 16 gaps under 4 eV, HSE06 with the coupling was 0.2 eV narrower than measured on average, and it can be 1 eV narrower in an ionic crystal."], "structure": {"cell": {"a": 5.406, "c": 9.839}, "sites": [["Bi", "2b", 0, 0, 0], ["Hf", "2c", "1/3", "2/3", 0.25], ["Sb", "2d", "2/3", "1/3", 0.25], ["O", "12i", 0.0133, 0.3714, 0.6392]], "relaxed_in": "r²SCAN", "starting_structure": "a calculated one from the Alexandria database"}, "values": {"band_gap_eV": 3.49, "gap_type": "direct", "valence_top_at": "Γ", "conduction_bottom_at": "Γ", "least_direct_gap_eV": 3.49, "band_gap_with_spin_orbit_eV": 3.13, "least_direct_gap_with_spin_orbit_eV": 3.13}, "ground_state": {"method": "r²SCAN", "program": "dft", "energy_above_hull_meV_per_atom": 78, "band_gap_eV": 2.72, "band_gap_with_spin_orbit_eV": 2.41, "magnetic_order": "none"}, "run_times": {"this_property": ["HSE06 single point with band energies (18 atoms, 48 k-points, bands at 2 k-points): 31 s on 16 vCPUs (AMD EPYC).", "HSE06 single point (18 atoms, 18 k-points): 14 s on 16 vCPUs (AMD EPYC).", "HSE06+SOC single point (18 atoms, 18 k-points): 79 s on 16 vCPUs (AMD EPYC).", "Together these used 33 vCPU-minutes."]}}